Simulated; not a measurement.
{"formula": "K2LiUTe4", "space_group": "P2/m", "property": "magnetic ground state among collinear orders", "method": {"name": "r²SCAN+rVV10", "program": "dft", "known_error": "On compounds of Ce, Yb and the actinides in our tests, it told rightly whether a magnet has a net moment or is an antiferromagnet in 29 of 41, and gave moments to 30 of 43 that have no magnetic order. Its competing phases and elements may have used any of our builds. Put on one zero, their energies agreed within 0.13 meV per atom in nine of ten, but about one magnetic run in fifty ended in another state."}, "notes": ["The moments are spins alone, and a site's is that within a sphere whose radius is about 0.4 of its atom's shortest bond.", "A label such as Te1 counts that element's sites, in the structure's order.", "The values with spin–orbit coupling rest on a further run, with no atom moved and the spins started along c. All the others leave it out. A small change in an actinide's spin doesn't show that the coupling matters little.", "A partly filled 5f shell has several states in r²SCAN, and a calculation can end in one that is up to 0.1 eV per atom above the lowest, with another gap and another ranking of the magnetic orders.", "The moments on uranium are the spins alone, without the orbital moment, which opposes the spin and is usually as large or larger. The real moments on uranium, and their order, may be quite different, or they may vanish.", "The fillings of the 5f orbitals in these states weren't compared, so some of the difference between them may not be a coupling of the spins."], "caution": "Some of these results are doubtful; see the notes after them.", "values": {"magnetic_order": "antiferromagnetic", "kind_of_order_is_decided_in_this_method": true, "net_moment_μB_per_formula_unit": 0.0, "site_moments_μB": {"U": [1.71, -1.71], "Te1": [0.11, -0.11]}, "with_spin_orbit": {"sizes_of_spin_moments_μB": {"U": 1.54}}, "without_it_on_the_same_k_points": {"sizes_of_spin_moments_μB": {"U": 1.71}}, "list_of_orders": [{"order": "the ground state's order (spins opposed in all of the U–U pairs at 4.54 Å, none at 7.55 Å and none at 8.37 Å)", "energy_meV_per_magnetic_atom": -28}, {"order": "spins opposed in all of the U–U pairs at 4.54 Å, none at 7.55 Å and all at 8.37 Å", "energy_meV_per_magnetic_atom": -27}, {"order": "spins opposed in all of the U–U pairs at 4.54 Å, all at 7.55 Å and none at 8.37 Å", "energy_meV_per_magnetic_atom": -18.9}, {"order": "spins opposed in all of the U–U pairs at 4.54 Å, all at 7.55 Å and all at 8.37 Å", "energy_meV_per_magnetic_atom": -18.4}, {"order": "parallel spins", "energy_meV_per_magnetic_atom": 0}]}, "structure": {"cell": {"a": 7.548, "b": 4.536, "c": 8.373, "beta": 107.77}, "sites": [["K", "1a", 0, 0, 0], ["K", "1e", 0.5, 0.5, 0], ["Li", "1f", 0, 0.5, 0.5], ["U", "1g", 0.5, 0, 0.5], ["Te", "2m", 0.2469, 0, 0.7028], ["Te", "2n", 0.2684, 0.5, 0.2956]], "relaxed_in": "r²SCAN+rVV10", "starting_structure": "a calculated one from the Alexandria database"}, "ground_state": {"method": "r²SCAN+rVV10", "program": "dft", "energy_above_hull_meV_per_atom": 75}, "notes_on_the_results": {"notes": ["By their coarse meshes of k-points, the list's energies can be several meV off.", "Spins are opposed in all of the U–U pairs at 4.54 Å. The spins form alternating (010) layers, 4.5 Å apart.", "This is the lowest state found from nine collinear starts. The list's distances and energies, per U, are from rougher runs with fewer k-points, on the structure relaxed from parallel spins. With the full k-points, and relaxed only where that promised a gain, this state lies 28 meV per U below parallel spins. Relaxing this order promised next to no gain, so its structure is the one to which the parallel start relaxed. The list leaves out further states, from −11.2 up.", "In r²SCAN+rVV10, a gap as narrow as this crystal's is often half the real one, or less."]}}